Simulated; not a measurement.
{"formula": "MgMnNi4", "space_group": "F-43m", "property": "optical response and colour of a metal", "method": {"name": "r²SCAN", "program": "dft", "known_error": "In our tests on 21 metals, its reflectance near 633 nm missed the measured one by 4 percentage points in the median, but by 19 to 28 in copper, TiN and AuAl₂, and in an earlier test by 38 in VN."}, "notes": ["The spectrum is that of independent particles, without local fields or spin–orbit coupling. The free electrons' damping isn't calculated, but taken as 0.1 eV. The transitions between bands are smeared by 0.1 eV, and their lifetimes, which would smooth peaks and dips, are left out.", "A reflectance is a flat surface's at normal incidence, and the colour is that of its mirror reflection in daylight. They and ε are means over polarisations. The film is free-standing and has that mean ε, and the sunlight is AM1.5G. The sphere is far smaller than the wavelength, and a value for a range is a mean over photon energy.", "These are the figures of the magnetic order that is given, and can change much with that order. The plasma energy and colour can be far off if the moments are false.", "The lowest plasmon is taken as the first energy at which ε₁ rises through zero with an ε₂ under 2, or under 5 if that zero is sharp. The strongest peak of energy loss can lie far higher. Over 8 eV ε₁ often grazes zero, so the plasmon can be many eV wide, and another zero could have counted. Its energy hasn't been tested against measurement.", "The remaining notes are on the crystal's structure and ground state.", "r²SCAN can give a metal moments that are too large, or that the real one lacks, and can choose the wrong order."], "structure": {"cell": {"a": 6.675}, "sites": [["Mg", "4a", 0, 0, 0], ["Mn", "4c", 0.25, 0.25, 0.25], ["Ni", "16e", 0.625, 0.625, 0.625]], "relaxed_in": "r²SCAN", "starting_structure": "a calculated one from the Alexandria database"}, "values": {"unscreened_plasma_energy_of_free_electrons_eV": 4.46, "lowest_plasmon_eV": 11.58, "interband_onset_eV": null, "reflectance_percent": {"450 nm": 55, "550 nm": 59, "633 nm": 64, "650 nm": 65}, "permittivity_at_633_nm": {"ε1": -9.6, "ε2": 17}, "interband_ε2": {"0.5 eV": 139, "0.75 eV": 65, "1 eV": 44, "1.25 eV": 32, "1.5 eV": 24, "2 eV": 16, "3 eV": 11, "5 eV": 5.6}, "plasmonic_quality_−ε1/ε2_at_633_nm": 0.57, "colour_CIELAB": {"L*": 82, "a*": 3, "b*": 4, "C*": 5}, "sunlight_absorbed_by_an_opaque_piece_percent": 33, "daylight_through_a_10_nm_film_percent": 28, "absorption_of_a_small_sphere_in_water_um2_per_um3": {"400 to 700 nm": 19, "700 to 1350 nm": 4.2}, "mean_interband_ε2_from_800_to_2500_nm": 53}, "ground_state": {"method": "r²SCAN", "program": "dft", "energy_above_hull_meV_per_atom": 36, "magnetic_order": "ferromagnetic"}, "notes_on_the_results": {"notes": ["The mean ε₁ first rises through zero at 8.39 eV, but with an ε₂ of 2.4 that is too damped to count as a plasmon. With such a loss a zero counts only if its width is under a fifth of its energy, and this one's width is more than that energy. The lowest zero that is sharp, or has little loss, is the plasmon at 11.58 eV.", "The mean ε₂ of the transitions between bands is already over 1 at 0.3 eV, the lowest energy that is looked at, so no onset is given. A clear window, in which it stays under 1 just above the plasmon, is looked for only where the plasmon lies under 5 eV.", "The absorption of a small sphere of it in water has no strong, clear peak between 0.5 and 5 eV, but rises to 95 μm² per μm³ by 5 eV. The sphere's plasmon needs ε₁ near −3.5 and a small ε₂."]}, "run_times": {"this_property": ["r²SCAN single point with independent-particle optics (6 atoms, 11×11×11 k-mesh, 103 bands, k·p interpolation between the k-points, spin-polarised): 89 s on 4 vCPUs (AMD EPYC)."]}}